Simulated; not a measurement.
{"formula": "Sr2ZnUO6", "space_group": "P2_1/c", "property": "effective masses", "method": {"name": "r²SCAN without spin–orbit coupling or phonons, as the bare bands' conductivity masses, averaged over each edge's carriers at 300 K", "program": "The DFT code and BoltzTraP2 26.3.1"}, "notes": ["A carrier's mass is the harmonic mean over directions.", "The distance to the next band is the least at one k-point, among the states within 0.1 eV of the edge.", "A density-of-states mass gives the effective density of states at 300 K, and can lie under the conductivity mass where a band isn't parabolic.", "Values are capped at 50 mₑ. A heavier mass is only rough, and the interpolation's noise can make it far too light.", "In reality an actinide's 5f bands are much changed by spin–orbit coupling and by correlation, which are left out, so the figures for any edge that is made of them are only a rough guide.", "Coordinates of k are in the reciprocal axes of the conventional cell.", "The remaining notes are on the crystal's structure and ground state.", "Where empty 5f levels set the gap, that in r²SCAN can be far narrower than a hybrid functional's, and we haven't tested it against measurement.", "With spin–orbit coupling a gap in r²SCAN is usually too narrow, so it needn't be nearer the real one than the gap without."], "caution": "Some of these results are doubtful; see the notes after them.", "structure": {"cell": {"a": 5.797, "b": 5.835, "c": 10.01, "beta": 125.14}, "sites": [["Sr", "4e", 0.2407, 0.0356, 0.7484], ["Zn", "2a", 0, 0, 0], ["U", "2d", 0.5, 0, 0.5], ["O", "4e", 0.1769, 0.2097, 0.4618], ["O", "4e", 0.2496, 0.7161, 0.459], ["O", "4e", 0.3279, 0.0189, 0.252]], "relaxed_in": "r²SCAN", "starting_structure": "a calculated one from the Materials Project"}, "values": {"electron_mass_mₑ": "over 50", "electron_masses_by_direction_mₑ": {"at 6° from c": "over 50", "along b": "over 50", "at 6° from the normal to the bc plane": "over 50"}, "electron_density_of_states_mass_mₑ": 43, "effective_density_of_conduction_states_at_300_K_per_cm3": 7.1e+21, "conduction_bottom_at": "zone-boundary point k = (0.5, 0, 0)", "distance_to_the_next_conduction_band_eV": 0.0, "hole_mass_mₑ": 1.6, "hole_masses_by_direction_mₑ": {"along b": 1.1, "at 10° from [10−1]": 1.8, "at 25° from [101]": 2.2}, "hole_density_of_states_mass_mₑ": 5.1, "effective_density_of_valence_states_at_300_K_per_cm3": 2.9e+20, "valence_top_at": "zone-boundary point k = (0.5, 0, 0)", "distance_to_the_next_valence_band_eV": 0.0}, "ground_state": {"method": "r²SCAN", "program": "dft", "energy_above_hull_meV_per_atom": 35, "magnetic_order": "none"}, "notes_on_the_results": {"notes": ["Electrons, whose edge lies at the zone-boundary point k = (0.5, 0, 0): 160 mₑ at 6° from c, 430 along b and 1100 at 6° from the normal to the bc plane, with a harmonic mean of 320. Their density-of-states mass, with all bands and valleys, is 43.1 mₑ. At the edge's own wavevector, the next band lies 0.03 eV higher. Among the states within 0.1 eV of the edge, that vertical distance falls to zero.", "The gap of these bands, 1.98 eV, is well under HSE06's with spin–orbit coupling, 3.36, so their edges may be other states than the real ones, or have other shapes."], "on_the_method": {"known_error": "We have no test on bands as narrow as its electrons', whose masses depend strongly on the functional, and whose real carriers often hop as small polarons."}}, "run_times": {"this_property": ["r²SCAN single point with band energies, 6 runs (20 atoms, 36 k-points): from 10 s (bands at 63 k-points) to 39 s (bands at 320 k-points) on 16 vCPUs (AMD EPYC), summing to 2.6 min.", "r²SCAN single point with band energies (20 atoms, 36 k-points, bands at 1 k-point): 13 s on 4 vCPUs (AMD EPYC).", "BoltzTraP2, band interpolation and Boltzmann transport (20 atoms, 6 bands, 742 irreducible k-points): 27 s on 4 vCPUs (Intel Xeon).", "Together these used 44 vCPU-minutes."]}}